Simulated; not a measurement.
{"formula": "Ba2AgCuTe2F2", "space_group": "P-4m2", "property": "large polarons", "method": {"name": "r²SCAN, by Fröhlich's model and Feynman's solution of it, from the band masses, the Born charges and the vibrations at Γ", "program": "dft", "known_error": "In our tests on six simple semiconductors and halides, the electrons' coupling lay within 20% of the value that follows from measurements in five (listed by Devreese, arXiv:cond-mat/0004497) and was half of it in CuCl (whose measured phonon we took from memory), and holes, edges of d or f bands and compounds of Pb, Bi or Po weren't tested."}, "notes": ["Spin–orbit coupling is left out. Where an edge is made of the levels of Te, other than s levels, it can change that carrier's mass severalfold, and the other values change with the mass.", "Masses are in electron masses, at the polar phonons' energy from each band edge, and α is the Fröhlich coupling. The model leaves out short-range forces, which can trap a carrier whatever its α.", "The remaining notes are on the crystal's structure and ground state.", "r²SCAN puts Cu's and Ag's filled d levels too high, so such a compound's gap is typically 0.6 to 1.1 eV too narrow, and can close.", "With spin–orbit coupling a gap in r²SCAN is usually too narrow, so it needn't be nearer the real one than the gap without."], "caution": "Some of these results are doubtful; see the notes after them.", "values": {"electron_frohlich_coupling": 1.77, "electron_polaron_binding_meV": 39, "electron_polaron_mass_m_e": 0.5, "hole_frohlich_coupling": 3.06, "hole_polaron_binding_meV": 69, "hole_polaron_mass_m_e": null, "mean_longitudinal_polar_phonon_meV": 21}, "structure": {"cell": {"a": 4.499, "c": 9.533}, "sites": [["Ag", "1a", 0, 0, 0], ["Ba", "2g", 0, 0.5, 0.3493], ["Cu", "1b", 0.5, 0.5, 0], ["Te", "2g", 0, 0.5, 0.826], ["F", "1c", 0.5, 0.5, 0.5], ["F", "1d", 0, 0, 0.5]], "relaxed_in": "r²SCAN", "starting_structure": "a calculated one from the Open Quantum Materials Database"}, "ground_state": {"method": "r²SCAN", "program": "dft", "energy_above_hull_meV_per_atom": 22, "magnetic_order": "none"}, "notes_on_the_results": {"notes": ["ε∞ is 5.88 and ε₀ is 15.2, and 1/ε∞ − 1/ε₀, as a mean over directions, is 0.106. The longitudinal polar modes that screen most lie between 10 and 38 meV. One mean stands for them only roughly.", "Electrons, at Γ: the conductivity mass is 0.35, and α uses ⟨√m⟩² = 0.38. Summed over the polar modes, α is 1.77, and with a mean phonon of 21 meV the length √(ħ/2mω) is 21.7 Å. The polaron is bound by 38.6 meV, and its mass is 0.50. By direction and band, the masses run from about 0.26 to 1.1 or more, so one mass stands for them only roughly.", "Holes, at Γ: the conductivity mass is 0.71, and α uses ⟨√m⟩² = 1.1, over 2 bands. Summed over the polar modes, α is 3.06, and with a mean phonon of 22 meV the length √(ħ/2mω) is 12.7 Å. The polaron is bound by 69.4 meV, and its mass is 1.7. With the band's anisotropy, the coupling adds to the polaron's mass, to first order, as α = 3.91 would in a round band. The bands' mixing, which is left out, would make the polaron heavier. By direction and band, the masses run from about 0.23 to 23 or more, so one mass stands for them only roughly. The band is no ellipsoid, and by a rough estimate its warping could change the polaron's mass by over a fifth. So the polaron's mass counts as no value.", "Each band within 0.12 eV of an edge is calculated out to 0.4 Å⁻¹ from it, and interpolated smoothly between the calculated directions. The conductivity mass is from the carriers' mean squared speed in those bands, by Boltzmann's weights. Their kT is set to two fifths of the phonons' energy, so that a parabolic band's current would be carried at that energy.", "For the coupling and the range of masses, a band is taken as a parabola in each direction, which understates α and the polaron's mass where it flattens further out. Where it doesn't reach the phonons' energy, the parabola is fitted where it comes nearest to that, and is rough. In the coupling, a split-off band counts by its Boltzmann factor at 300 K, or is left out if it's over 0.04 eV away and flat in some direction. A polaron's mass is the conductivity mass times the factor that Feynman's whole solution gives for the ellipsoid that best fits its band.", "The lowest vibration at Γ, at 8 cm⁻¹, is too near zero to tell whether the crystal would distort.", "In this method a strain lowers the structure's energy, so it is mechanically unstable, and these values are for it undistorted."]}, "run_times": {"this_property": ["r²SCAN DFPT Γ-point phonons, permittivity and Born charges with their ground state (8 atoms, 72 k-points, further k-points of its own for the field's response): 52 s on 16 vCPUs (Intel Xeon).", "r²SCAN DFPT Γ-point phonons with their ground state (8 atoms, 294 k-points): 90 s on 16 vCPUs (Intel Xeon).", "r²SCAN single point with band energies (8 atoms, 75 k-points, bands at 49 k-points): 25 s on 4 vCPUs (Intel Xeon).", "r²SCAN single point with band energies (8 atoms, 75 k-points, bands at 169 k-points): 32 s on 4 vCPUs (Intel Xeon).", "Together these used 42 vCPU-minutes."]}}